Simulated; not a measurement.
{"subject": "A step of wet etching: the Hf–O bond of Hf(OH)₃–OZr(OH)₃, attacked in water by HCl, with 3 further water molecules", "context": "The cluster is a free molecule that stands for one site of doped or mixed HfO₂, with no lattice to hold it. A metal starts with at most four neighbours here, fewer than it has in many solids, and so may react far more easily than its film. Its levels include its uptake of water, which is taken to be fast, so they aren't like for like with a nonmetal's. It can take up only the case's own few waters, which it shares with any second metal, so it may still have too few. The etchant is met in hydrochloric acid and the SC-2 clean. Clusters and etchants are crossed systematically, so this needn't be a workable etch, and one step's rate isn't a film's etch rate.", "cluster_smiles": "[OH][Zr]([OH])([OH])[O:2][Hf:1]([OH])([OH])[OH]", "etchant_smiles": "[ClH:3]", "numbered_atoms": "1 is the centre, 2 leaves it, and 3 or an atom like it attacks. Protons on N, O, S and halogens are free to move, so the names are of the starting forms.", "total_charge": 0, "method": {"search": "A learned potential (OrbMol-v2), with a correction for the solvent that we fitted to DFT, searched at random for the complexes, intermediates and saddles, with protons passing directly or by way of the other molecules. It kept only paths on which the named etchant breaks the named bond, though a water may bind the centre too, and which leave the cluster's other bonds whole. So an attack by another of the molecules, on another bond or on a capping group may be faster. It also left out structures with a further bridge to a metal, which can be much lower. Most of that search ran on a quicker network that we taught to copy the potential, which then refined the lowest. A second search tried more of the waters on each metal, and other ways of sharing them and their protons, at the minima and saddles of the likelier paths, and a third did so again at those that then seemed to decide the barrier. DFT converged those that seemed clearly lower, and ωB97M-V chose among them. B3LYP-D4 binds each of a metal's ligands about 10 kJ/mol more weakly than ωB97M-V. That, and its liking for H₃O⁺, were then allowed for in choosing those forms, the paths and the side wells. All structures are closed shells, so no path by way of radicals, or of the solid's own electrons and holes, was searched.", "structures_and_vibrations": "B3LYP-D4 in PySCF, in a C-PCM continuum of water with SMD's radii (but at least 2 Å for metals), then converged the lowest candidates, followed each saddle downhill to both its ends by relaxations in short steps, and gave the vibrations, by differences of its forces. Its basis is def2-SVP on H to F, and def2-TZVP on heavier atoms without the main groups' f functions, with diffuse functions on N, chalcogens and halogens. Every structure, vibration and energy here is from DFT or beyond. ", "energies": "Final energies are single points by PySCF, in the def2-TZVPD basis with density fitting, in SMD's continuum of water at 25 °C, with SMD18's radii for Br and I and at least 2 Å for each metal. Elements past Kr have def2's scalar-relativistic core potentials, and there is no other relativity, no spin–orbit coupling and no counterpoise correction. The second continuum is C-PCM, with 1.2 times the van der Waals radii (1.32 Å for H, and at least 2.4 Å for metals) and no surface tensions. The values in a vacuum are on the same structures. There most ions with two or more negative charges don't bind their last electrons, which only the basis holds in. CCSD(T) is a composite estimate of its basis limit in a vacuum, with ωB97M-V's solvation energy added: Hartree–Fock in quadruple zeta, MP2's correlation extrapolated from triple and quadruple zeta (both by PySCF), and Psi4's DLPNO-CCSD(T) less its local MP2 in triple zeta, with its normal cut-offs, but for a tight one on pairs and looser ones on triples. The bases are jun-cc-pV(n+d)Z for H, B to F and Al to Cl, cc-pwCVnZ for the d block, and aug-cc-pwCVnZ less its highest diffuse shell for the heavier p block, with core potentials from Cu on. The d block's outer cores and the heavier p block's d shells are correlated, and other cores are frozen. On 14 small reactions of ours, the local approximation was 0.014 eV (0.6% of their mean size) from canonical CCSD(T) on average, and at most 0.04 eV (3%), and bound every complex a little too weakly.", "charges_and_bond_orders": "Charges, Wiberg's bond orders (both in intrinsic atomic orbitals) and frontier levels are ωB97M-V's in SMD. Atoms are numbered by their lines in that point's own structure, and angles are in degrees.", "free_energies": "A free energy adds to each method's energy the zero-point and thermal terms of a rigid rotor and harmonic oscillator, with Grimme's free-rotor entropy for soft modes, at 1 mol/L. Each state is the lowest arrangement that was found for it, with no symmetry number or entropy of conformers, so values are for one bond. Changes of conformer and of hydrogen bonds, the moves of protons away from an intermediate's centre or within the reactants' and products' complexes, and a metal's uptake of water are all taken to be fast.", "barriers_and_rates": "The barrier is the largest rise in free energy along the path, from the separate reactants, their complex, or any intermediate that is reached before that rise's top. B3LYP-D4, with estimated thermal terms, judges which minima off the path are so reached. But where such a minimum seemed deep enough to raise the barrier, and its way in lay within about 30 kJ/mol of that top, ωB97M-V at 25 °C settles it for all methods. Every method's barrier is along the path that is lowest by ωB97M-V, which needn't be its own lowest. Rates are Eyring's, with no tunnelling or recrossing. The continuum is that of pure water at 25 °C at every temperature, which is a rough stand-in for a hot or concentrated bath, and its own entropy is counted in the energy. Bringing molecules together costs a gas's entropy here, so a barrier from the separate reactants probably grows too fast with temperature, by roughly 15 kJ/mol in 100 K, and these rates give no reliable activation energy."}, "known_errors": "These calculations missed their check against measurements, in every method. On 31 measured rates of molecules in water, ωB97M-V's barriers are 13 kJ/mol (17%) off on average, which is over a hundredfold in rate. It orders 49 of 53 clearly different pairs of molecules' rates rightly, but its differences are about as far off as the measured ones are large. Against 19 etch rates of Si, Ge and their compounds, each taken as one site's barrier, it's 27 kJ/mol (30%) off, and orders only 16 of 21 clear pairs rightly, so it doesn't predict selectivities. Its 22 activation energies are 30 kJ/mol (51%) too low on average. No molecule tested an oxidation, fluoride's attack on Si, or any bond of Si or Ge but Si–O, and nothing tested HfO₂, ZrO₂, a low-k film or any III–V compound but AlN. For metals, ωB97M-V's barriers are 15 kJ/mol (29%) too low on average for eight exchanges on dissolved Al and Ga. Against nine etch rates of metals' oxides they are 44 (54%) too low, and order only 8 of 14 clear pairs rightly. In our own tests, three new searches in place of the one, with an earlier and less thorough way of following them up, moved 102 barriers by 4 kJ/mol (6%) on average, 13 of them by over 10, and by at most 26. Converging and vibrating the structures again in a triple-zeta basis on every atom moved 21 smaller cases' barriers by 1.2 kJ/mol (1.4%) on average, and by at most 4. The forces leave out the grid's response. Adding it, on a finer grid, moved 34 structures' free energies by 0.3 kJ/mol on average (0.4% of a typical barrier), and by at most 3.", "separate_reactants": {"about": "The zero of every level is the cluster alone at 1 mol/L, and the etchant together with its waters at 1 mol/L, each in the continuum. That leaves out the coming together of Cl⁻ and H₃O⁺ from a dilute bath, whose free energy is +22 kJ/mol by ωB97M-V at 1 mol/L, from three waters round each. Its metal has taken up no more water there, so the other levels include any that it then binds.", "cluster": {"centre": "Hf6", "centre's_charge": 1.86, "centre's_neighbours": [{"atoms": "Hf6–O5", "group": "O(Zr), which leaves", "length_ang": 1.969, "bond_order": 0.92, "charge": -0.85, "hydrogen_bonds_accepted": 0}, {"atoms": "Hf6–O7", "group": "OH", "length_ang": 2.009, "bond_order": 0.8, "charge": -0.86, "hydrogen_bonds_accepted": 1, "angle_from_the_leaving_atom": 103}, {"atoms": "Hf6–O8", "group": "OH", "length_ang": 1.989, "bond_order": 0.87, "charge": -0.87, "hydrogen_bonds_accepted": 0, "angle_from_the_leaving_atom": 113}, {"atoms": "Hf6–O9", "group": "OH", "length_ang": 1.992, "bond_order": 0.86, "charge": -0.88, "hydrogen_bonds_accepted": 0, "angle_from_the_leaving_atom": 109}], "highest_filled_eV": -10.867, "lowest_empty_eV": 0.49}, "etchant_with_its_waters": {"molecules": "Cl⁻ + H₃O⁺ + 2 H₂O", "highest_filled_eV": -9.665}}, "mechanism": "binding first: the metal takes a new group, beside its waters or in place of one, and the bond breaks afterwards", "lowest_path_found": [{"point": "the reactants' complex", "molecules": "HfZrH₁₃O₁₀⁺ + Cl⁻", "free_energy_at_25_C_kJ_per_mol": {"ωB97M-V": -112.2, "PBE0-D3(BJ)": -86.3, "r²SCAN-D4": -98.2, "LC-ωPBE-D3(BJ)": -107.3, "ωB97M-V in C-PCM": -143.1}, "energy_without_thermal_terms_by_ωB97M-V_kJ_per_mol": -183.3, "centre": "Hf6", "centre's_charge": 1.74, "centre's_neighbours": [{"atoms": "Hf6–O5", "group": "OH(Zr), which leaves", "length_ang": 2.161, "bond_order": 0.49, "charge": -0.81, "hydrogen_bonds_accepted": 0}, {"atoms": "Hf6–O7", "group": "OH", "length_ang": 2.006, "bond_order": 0.85, "charge": -0.86, "hydrogen_bonds_accepted": 0, "angle_from_the_leaving_atom": 95}, {"atoms": "Hf6–O8", "group": "OH", "length_ang": 2.055, "bond_order": 0.7, "charge": -0.83, "hydrogen_bonds_accepted": 1, "angle_from_the_leaving_atom": 90}, {"atoms": "Hf6–O9", "group": "OH₂", "length_ang": 2.294, "bond_order": 0.33, "charge": -0.72, "hydrogen_bonds_accepted": 0, "angle_from_the_leaving_atom": 81}, {"atoms": "Hf6–O11", "group": "OH", "length_ang": 1.993, "bond_order": 0.9, "charge": -0.84, "hydrogen_bonds_accepted": 0, "angle_from_the_leaving_atom": 162}, {"atoms": "Hf6–O13", "group": "OH₂", "length_ang": 2.303, "bond_order": 0.33, "charge": -0.71, "hydrogen_bonds_accepted": 0, "angle_from_the_leaving_atom": 80}]}, {"point": "saddle 1", "what": "Between the two ends of its descents, Hf6–Cl10 forms.", "unstable_mode_per_cm": "65i", "that_mode_mostly_changes": ["Hf6–Cl10"], "free_energy_at_25_C_kJ_per_mol": {"ωB97M-V": -90.5, "PBE0-D3(BJ)": -61.1, "r²SCAN-D4": -74.5, "LC-ωPBE-D3(BJ)": -83.6, "ωB97M-V in C-PCM": -130.2}, "energy_without_thermal_terms_by_ωB97M-V_kJ_per_mol": -152.1, "centre": "Hf6", "centre's_charge": 1.79, "centre's_neighbours": [{"atoms": "Hf6–O5", "group": "OH(Zr), which leaves", "length_ang": 2.105, "bond_order": 0.56, "charge": -0.81, "hydrogen_bonds_accepted": 0}, {"atoms": "Hf6–O7", "group": "OH", "length_ang": 2.025, "bond_order": 0.76, "charge": -0.83, "hydrogen_bonds_accepted": 1, "angle_from_the_leaving_atom": 88}, {"atoms": "Hf6–O8", "group": "OH", "length_ang": 1.982, "bond_order": 0.92, "charge": -0.83, "hydrogen_bonds_accepted": 0, "angle_from_the_leaving_atom": 147}, {"atoms": "Hf6–O9", "group": "OH", "length_ang": 1.988, "bond_order": 0.85, "charge": -0.81, "hydrogen_bonds_accepted": 1, "angle_from_the_leaving_atom": 99}, {"atoms": "Hf6–Cl10", "group": "Cl", "length_ang": 3.506, "bond_order": 0.11, "charge": -0.78, "hydrogen_bonds_accepted": 2, "angle_from_the_leaving_atom": 60}, {"atoms": "Hf6–O11", "group": "OH₂", "length_ang": 2.3, "bond_order": 0.32, "charge": -0.71, "hydrogen_bonds_accepted": 0, "angle_from_the_leaving_atom": 79}]}, {"point": "intermediate 1", "what": "an intermediate with the bond whole, and a new group other than water on the metal", "molecules": "HfZrH₁₃O₁₀Cl", "free_energy_at_25_C_kJ_per_mol": {"ωB97M-V": -138.2, "PBE0-D3(BJ)": -102.6, "r²SCAN-D4": -118.3, "LC-ωPBE-D3(BJ)": -133.6, "ωB97M-V in C-PCM": -190.1}, "energy_without_thermal_terms_by_ωB97M-V_kJ_per_mol": -201.4, "centre": "Hf6", "centre's_charge": 1.62, "centre's_neighbours": [{"atoms": "Hf6–O5", "group": "OH(Zr), which leaves", "length_ang": 2.193, "bond_order": 0.45, "charge": -0.82, "hydrogen_bonds_accepted": 0}, {"atoms": "Hf6–O7", "group": "OH", "length_ang": 2.006, "bond_order": 0.86, "charge": -0.86, "hydrogen_bonds_accepted": 0, "angle_from_the_leaving_atom": 96}, {"atoms": "Hf6–O8", "group": "OH", "length_ang": 2.016, "bond_order": 0.84, "charge": -0.87, "hydrogen_bonds_accepted": 0, "angle_from_the_leaving_atom": 166}, {"atoms": "Hf6–O9", "group": "OH", "length_ang": 2.068, "bond_order": 0.66, "charge": -0.84, "hydrogen_bonds_accepted": 1, "angle_from_the_leaving_atom": 83}, {"atoms": "Hf6–Cl10", "group": "Cl", "length_ang": 2.578, "bond_order": 0.6, "charge": -0.6, "hydrogen_bonds_accepted": 0, "angle_from_the_leaving_atom": 86}, {"atoms": "Hf6–O11", "group": "OH₂", "length_ang": 2.285, "bond_order": 0.34, "charge": -0.73, "hydrogen_bonds_accepted": 0, "angle_from_the_leaving_atom": 82}]}, {"point": "saddle 2", "what": "Between the two ends of its descents, Hf6–O5 breaks.", "unstable_mode_per_cm": "100i", "that_mode_mostly_changes": ["O5–Hf6"], "free_energy_at_25_C_kJ_per_mol": {"ωB97M-V": -80.2, "PBE0-D3(BJ)": -51.7, "r²SCAN-D4": -67.2, "LC-ωPBE-D3(BJ)": -75.9, "ωB97M-V in C-PCM": -125.5}, "energy_without_thermal_terms_by_ωB97M-V_kJ_per_mol": -145.1, "centre": "Hf6", "centre's_charge": 1.68, "centre's_neighbours": [{"atoms": "Hf6–O5", "group": "OH(Zr), which leaves", "length_ang": 3.02, "bond_order": 0.09, "charge": -0.83, "hydrogen_bonds_accepted": 0}, {"atoms": "Hf6–O7", "group": "OH", "length_ang": 2.037, "bond_order": 0.74, "charge": -0.88, "hydrogen_bonds_accepted": 1, "angle_from_the_leaving_atom": 61}, {"atoms": "Hf6–O8", "group": "OH", "length_ang": 2.082, "bond_order": 0.64, "charge": -0.86, "hydrogen_bonds_accepted": 1, "angle_from_the_leaving_atom": 76}, {"atoms": "Hf6–O9", "group": "OH", "length_ang": 1.985, "bond_order": 0.91, "charge": -0.84, "hydrogen_bonds_accepted": 0, "angle_from_the_leaving_atom": 171}, {"atoms": "Hf6–Cl10", "group": "Cl", "length_ang": 2.56, "bond_order": 0.63, "charge": -0.58, "hydrogen_bonds_accepted": 0, "angle_from_the_leaving_atom": 85}, {"atoms": "Hf6–O11", "group": "OH", "length_ang": 2.062, "bond_order": 0.67, "charge": -0.83, "hydrogen_bonds_accepted": 1, "angle_from_the_leaving_atom": 88}]}, {"point": "the products' complex", "molecules": "HfH₇O₅Cl + ZrH₆O₅", "free_energy_at_25_C_kJ_per_mol": {"ωB97M-V": -101.8, "PBE0-D3(BJ)": -77.9, "r²SCAN-D4": -89.1, "LC-ωPBE-D3(BJ)": -101.1, "ωB97M-V in C-PCM": -149.5}, "energy_without_thermal_terms_by_ωB97M-V_kJ_per_mol": -161.0, "centre": "Hf6", "centre's_charge": 1.62, "centre's_neighbours": [{"atoms": "Hf6–O5", "group": "OH(Zr), which leaves", "length_ang": 4.293, "bond_order": 0, "charge": -0.84, "hydrogen_bonds_accepted": 1}, {"atoms": "Hf6–O7", "group": "OH", "length_ang": 1.996, "bond_order": 0.88, "charge": -0.85, "hydrogen_bonds_accepted": 0}, {"atoms": "Hf6–O8", "group": "OH", "length_ang": 2.071, "bond_order": 0.65, "charge": -0.84, "hydrogen_bonds_accepted": 1}, {"atoms": "Hf6–O9", "group": "OH₂", "length_ang": 2.243, "bond_order": 0.38, "charge": -0.71, "hydrogen_bonds_accepted": 0}, {"atoms": "Hf6–Cl10", "group": "Cl", "length_ang": 2.566, "bond_order": 0.62, "charge": -0.59, "hydrogen_bonds_accepted": 0}, {"atoms": "Hf6–O11", "group": "OH", "length_ang": 1.997, "bond_order": 0.88, "charge": -0.85, "hydrogen_bonds_accepted": 0}, {"atoms": "Hf6–O13", "group": "OH₂", "length_ang": 2.26, "bond_order": 0.36, "charge": -0.72, "hydrogen_bonds_accepted": 0}]}], "barrier": {"at_25_C_kJ_per_mol": {"ωB97M-V": 58.0, "PBE0-D3(BJ)": 51.0, "r²SCAN-D4": 51.2, "LC-ωPBE-D3(BJ)": 57.8, "ωB97M-V in C-PCM": 64.5}, "range_over_the_methods_kJ_per_mol": 13.5, "that_range_as_percent_of_ωB97M-V's_barrier": 23, "by_ωB97M-V_it_runs": "from intermediate 1 to saddle 2", "its_parts_by_ωB97M-V_kJ_per_mol": {"energy_in_a_vacuum": 56.8, "the_continuum": -0.4, "zero_point_energy": -0.3, "thermal_enthalpy": -2.8, "minus_T_times_entropy": 4.7}, "the_same_rise_by_the_structures'_B3LYP-D4_kJ_per_mol": 48.7}, "rates": [{"celsius": 25, "barrier_by_ωB97M-V_kJ_per_mol": 58.0, "log10_of_the_rate_per_second_with_1_mol_per_L_of_etchant_with_its_parts_together": {"ωB97M-V": 2.6, "PBE0-D3(BJ)": 3.9, "r²SCAN-D4": 3.8, "LC-ωPBE-D3(BJ)": 2.7, "ωB97M-V in C-PCM": 1.5}}, {"celsius": 80, "barrier_by_ωB97M-V_kJ_per_mol": 59.0, "log10_of_the_rate_per_second_with_1_mol_per_L_of_etchant_with_its_parts_together": {"ωB97M-V": 4.1, "PBE0-D3(BJ)": 5.2, "r²SCAN-D4": 5.1, "LC-ωPBE-D3(BJ)": 4.2, "ωB97M-V in C-PCM": 3.2}}], "other_minima": [{"point": "intermediate 2", "what": "an intermediate with the bond whole, and a new group other than water on the metal", "molecules": "HfZrH₁₃O₁₀Cl", "free_energy_at_25_C_kJ_per_mol": {"ωB97M-V": -133.8, "PBE0-D3(BJ)": -100.3, "r²SCAN-D4": -118.0, "LC-ωPBE-D3(BJ)": -126.9, "ωB97M-V in C-PCM": -187.3}, "energy_without_thermal_terms_by_ωB97M-V_kJ_per_mol": -201.0, "centre": "Hf6", "centre's_charge": 1.59, "centre's_neighbours": [{"atoms": "Hf6–O5", "group": "O(Zr), which leaves", "length_ang": 2.001, "bond_order": 0.81, "charge": -0.82, "hydrogen_bonds_accepted": 0}, {"atoms": "Hf6–O7", "group": "OH₂", "length_ang": 2.285, "bond_order": 0.34, "charge": -0.73, "hydrogen_bonds_accepted": 0, "angle_from_the_leaving_atom": 84}, {"atoms": "Hf6–O8", "group": "OH₂", "length_ang": 2.288, "bond_order": 0.34, "charge": -0.72, "hydrogen_bonds_accepted": 0, "angle_from_the_leaving_atom": 84}, {"atoms": "Hf6–O9", "group": "OH", "length_ang": 2.01, "bond_order": 0.85, "charge": -0.87, "hydrogen_bonds_accepted": 0, "angle_from_the_leaving_atom": 100}, {"atoms": "Hf6–Cl10", "group": "Cl", "length_ang": 2.59, "bond_order": 0.57, "charge": -0.62, "hydrogen_bonds_accepted": 0, "angle_from_the_leaving_atom": 158}, {"atoms": "Hf6–O11", "group": "OH", "length_ang": 2.012, "bond_order": 0.84, "charge": -0.87, "hydrogen_bonds_accepted": 0, "angle_from_the_leaving_atom": 100}]}], "ways_into_side_wells": [{"from": "the reactants' complex", "to": "intermediate 2", "point": "saddle 3", "what": "Between the two ends of its descents, Hf6–Cl10 forms.", "unstable_mode_per_cm": "119i", "that_mode_mostly_changes": ["Hf6–Cl10"], "free_energy_at_25_C_kJ_per_mol": {"ωB97M-V": -94.8, "PBE0-D3(BJ)": -63.9, "r²SCAN-D4": -78.5, "LC-ωPBE-D3(BJ)": -85.4, "ωB97M-V in C-PCM": -140.9}, "energy_without_thermal_terms_by_ωB97M-V_kJ_per_mol": -158.8, "centre": "Hf6", "centre's_charge": 1.7, "centre's_neighbours": [{"atoms": "Hf6–O5", "group": "O(Zr), which leaves", "length_ang": 2.028, "bond_order": 0.76, "charge": -0.83, "hydrogen_bonds_accepted": 0}, {"atoms": "Hf6–O7", "group": "OH", "length_ang": 2.02, "bond_order": 0.81, "charge": -0.89, "hydrogen_bonds_accepted": 0, "angle_from_the_leaving_atom": 151}, {"atoms": "Hf6–O8", "group": "OH", "length_ang": 2.054, "bond_order": 0.71, "charge": -0.83, "hydrogen_bonds_accepted": 1, "angle_from_the_leaving_atom": 89}, {"atoms": "Hf6–O9", "group": "OH", "length_ang": 1.99, "bond_order": 0.88, "charge": -0.86, "hydrogen_bonds_accepted": 0, "angle_from_the_leaving_atom": 102}, {"atoms": "Hf6–Cl10", "group": "Cl", "length_ang": 3.264, "bond_order": 0.17, "charge": -0.72, "hydrogen_bonds_accepted": 2, "angle_from_the_leaving_atom": 78}, {"atoms": "Hf6–O12", "group": "OH₂", "length_ang": 2.35, "bond_order": 0.29, "charge": -0.71, "hydrogen_bonds_accepted": 0, "angle_from_the_leaving_atom": 84}]}], "net_reaction": {"about": "That bond's reaction with the neutral reagent, between separate molecules in the continuum with no explicit water, each at 1 mol/L but for water, which is pure. Against eight measured equilibria, ωB97M-V's net reactions are 28 kJ/mol (109%) too favourable for the four in which HF replaces a borate's OH, and 6 (47%) off on average for the rest.", "smiles": "Cl + [OH][Zr]([OH])([OH])[O][Hf]([OH])([OH])[OH] >> [OH][Hf]([OH])([OH])[Cl] + [OH][Zr]([OH])([OH])[OH]", "free_energy_at_25_C_kJ_per_mol": {"ωB97M-V": -38.4, "PBE0-D3(BJ)": -40.4, "r²SCAN-D4": -37.9, "LC-ωPBE-D3(BJ)": -37.2, "CCSD(T)": -29.5, "ωB97M-V in C-PCM": -41.7}, "energy_without_thermal_terms_by_ωB97M-V_kJ_per_mol": -22.0}, "other_saddles_or_held_points": {"about": "These are the structures' own B3LYP-D4 energies, with no thermal terms, above the reactants' complex. None is on the paths above.", "list": [{"between": ["intermediate 1", "an intermediate with the bond whole, and a new group other than water on the metal"], "is_a_saddle": true, "energy_kJ_per_mol": 55.2, "changing_bonds_ang": ["O–H 1.27", "O–H 1.52", "O–H 1.16", "O–H 1.04"]}, {"between": ["the products' complex", "an intermediate with the bond whole, and a new group other than water on the metal"], "is_a_saddle": true, "energy_kJ_per_mol": 58.3, "changing_bonds_ang": ["O–Hf 2.81"]}]}, "starts_in_the_search": 10731, "series": ["Hf(OH)₃ bound to a metal through O, in which what changes is the group that leaves", "Hf(OH)₃–OZr(OH)₃ with each etchant"], "structures_ang": {"the separate cluster": ["O -1.975 -2.887 -0.229", "Zr -0.403 -1.790 -0.796", "O 0.072 -2.306 -2.667", "O 1.134 -1.965 0.451", "O -0.784 0.139 -0.648", "Hf 0.028 1.601 0.391", "O 1.458 0.674 1.455", "O -1.254 2.484 1.630", "O 0.825 2.914 -0.877", "H -2.356 -2.928 0.660", "H 0.867 -2.047 -3.155", "H 2.236 1.093 1.850", "H 1.419 -1.141 0.905", "H -2.195 2.296 1.750", "H 0.927 3.863 -0.720"], "the reactants' complex": ["O 1.848 2.348 -1.567", "Zr 1.500 1.614 0.255", "O -0.213 2.378 0.967", "O 2.952 2.562 1.195", "O 0.528 -0.051 -0.708", "Hf -0.928 -1.510 -0.056", "O -0.051 -3.047 -1.000", "O 0.082 -1.702 1.723", "O -1.938 0.382 0.757", "Cl 0.217 0.569 -3.757", "O -2.656 -2.412 0.358", "O 2.103 -0.126 1.519", "O -1.930 -0.778 -1.996", "H 1.406 1.980 -2.359", "H -0.283 3.039 1.671", "H 3.764 2.495 1.713", "H 0.842 -3.047 -1.371", "H -0.380 -1.562 2.563", "H -1.367 1.190 0.914", "H -2.471 -1.429 -2.471", "H -3.588 -2.176 0.435", "H 2.537 0.063 2.366", "H -2.526 0.289 1.523", "H 0.533 0.083 -1.687", "H 1.354 -0.802 1.687", "H -1.337 -0.351 -2.673"], "saddle 1": ["O -0.983 0.972 -1.917", "Zr 0.780 1.842 -0.711", "O 1.340 2.531 -2.518", "O -0.378 3.325 -0.045", "O -0.064 0.447 0.765", "Hf -0.644 -1.576 0.767", "O -1.954 -1.136 -0.714", "O -1.741 -2.998 1.605", "O 0.891 -2.354 -0.228", "Cl -1.804 0.591 3.267", "O 0.372 -1.425 2.825", "O 2.412 2.320 0.333", "O 1.827 -0.114 -1.400", "H -1.435 0.153 -1.546", "H 0.967 2.351 -3.391", "H -1.271 3.604 -0.288", "H -2.763 -1.614 -0.942", "H -2.133 -3.144 2.475", "H 0.964 -3.222 -0.650", "H 1.933 -0.211 -2.359", "H 0.358 -2.243 3.349", "H -0.184 -0.768 3.324", "H 3.296 1.934 0.401", "H -0.488 0.917 1.517", "H -0.859 0.825 -2.866", "H 1.560 -1.007 -1.051"], "intermediate 1": ["O -1.574 -1.092 0.711", "Zr -0.981 -0.672 -1.426", "O -2.856 -1.244 -1.830", "O -1.323 1.341 -1.420", "O 0.867 -0.266 -0.352", "Hf 1.587 0.953 1.323", "O 3.001 -0.329 1.942", "O 1.906 2.391 2.700", "O 0.019 0.054 2.326", "Cl 3.224 1.974 -0.387", "O 0.091 2.441 0.447", "O -0.132 -0.926 -3.206", "O -0.314 -2.909 -1.130", "H -2.507 -0.986 0.952", "H -3.622 -1.463 -1.283", "H -2.200 1.723 -1.567", "H 3.948 -0.332 1.750", "H 1.440 3.233 2.785", "H -0.357 0.476 3.111", "H -0.412 -3.512 -1.885", "H -0.485 2.090 -0.310", "H 0.398 3.323 0.189", "H 0.353 -1.635 -3.648", "H 1.612 -0.616 -0.865", "H -1.001 -0.639 1.432", "H -0.682 -3.377 -0.362"], "saddle 2": ["O 0.568 -0.574 -1.692", "Zr 0.350 1.558 -0.940", "O -0.580 1.876 -2.682", "O 0.751 3.439 -0.447", "O -1.169 1.113 0.268", "Hf -1.252 -1.588 1.617", "O -2.705 -1.114 0.270", "O 0.457 -0.698 2.405", "O -1.598 -3.359 2.444", "Cl -2.516 -0.364 3.477", "O -0.045 -2.307 0.107", "O 2.449 1.586 -2.002", "O 1.687 0.667 0.635", "H 1.235 0.099 1.364", "H -0.884 1.239 -3.343", "H 1.415 4.113 -0.643", "H -3.648 -1.244 0.445", "H 0.377 -0.162 3.207", "H -1.992 -3.517 3.313", "H -1.956 0.572 0.051", "H 2.698 2.410 -2.451", "H 0.773 -2.766 0.350", "H 2.633 0.871 -2.632", "H 0.330 -1.293 -1.005", "H 0.102 -0.797 -2.512", "H 2.521 0.238 0.395"], "the products' complex": ["O -1.391 1.527 -0.947", "Zr -1.280 1.846 1.072", "O -3.208 1.884 1.398", "O -0.818 3.703 1.687", "O -0.826 0.167 2.147", "Hf 1.187 -1.992 -0.970", "O 2.429 -1.978 -2.533", "O 2.012 -0.494 0.198", "O -0.535 -1.785 0.453", "Cl -0.524 -3.558 -2.067", "O 2.121 -3.454 0.019", "O 0.958 1.785 0.675", "O 0.139 -0.270 -1.993", "H -2.257 1.545 -1.381", "H -4.163 1.949 1.495", "H -1.517 4.341 1.892", "H 2.395 -1.532 -3.389", "H 2.579 -0.755 0.937", "H -0.639 -1.041 1.135", "H 0.557 0.129 -2.770", "H 1.993 -3.784 0.917", "H 1.359 2.448 0.093", "H -1.413 -2.150 0.270", "H -0.088 0.153 2.775", "H 1.400 0.883 0.467", "H -0.469 0.432 -1.579"], "intermediate 2": ["O 1.027 -0.278 -2.992", "Zr 0.932 -0.038 -0.983", "O 0.678 2.001 -0.815", "O 1.553 -2.299 -1.060", "O -0.963 -0.387 -0.611", "Hf -2.346 0.043 0.770", "O -0.647 -0.348 2.246", "O -1.466 2.150 0.632", "O -3.092 -1.791 1.123", "Cl -3.351 1.095 2.912", "O -3.870 0.594 -0.422", "O 1.590 -0.338 0.970", "O 3.258 0.375 -1.257", "H 1.434 -2.835 -0.260", "H 1.404 2.635 -0.730", "H 1.686 -0.735 -3.532", "H -0.605 0.139 3.083", "H -0.598 2.217 0.111", "H -2.736 -2.468 1.713", "H 1.234 -2.840 -1.801", "H -3.906 1.379 -0.985", "H 3.701 0.133 -2.086", "H 2.311 -0.912 1.261", "H -1.394 2.721 1.412", "H 0.290 -0.363 1.844", "H 3.875 0.151 -0.543"], "saddle 3": ["O -2.785 -1.393 0.800", "Zr -0.798 -1.194 0.967", "O -0.311 -3.139 0.839", "O -0.986 0.946 1.770", "O -0.290 -0.398 -0.733", "Hf 0.200 1.236 -1.829", "O 1.579 2.536 -2.529", "O -0.368 2.420 -0.249", "O -1.328 1.377 -3.095", "Cl 3.096 0.340 -0.616", "O 1.382 -0.763 1.638", "O 1.405 -0.311 -3.123", "O -0.903 -1.479 3.292", "H -3.405 -0.868 0.275", "H 0.558 -3.560 0.884", "H -0.773 1.617 1.034", "H 2.526 2.567 -2.339", "H -0.079 3.336 -0.138", "H -1.413 2.047 -3.789", "H 0.989 -1.188 -3.178", "H 1.996 -0.447 0.919", "H 1.867 -1.426 2.154", "H -1.833 1.207 2.161", "H 2.225 -0.444 -2.597", "H -1.199 -0.745 3.855", "H -1.352 -2.274 3.625"]}, "run_times": ["search by a learned potential (OrbMol-v2) plus a model of solvation (26 atoms): 709 s on 32 vCPUs (AMD EPYC).", "convergence of saddles, with the descents to their ends, by B3LYP-D4 in C-PCM water, in PySCF, 7 runs (26 atoms): 727 to 1,585 s each on 16 vCPUs (AMD EPYC, Intel Xeon).", "relaxation of the lowest candidates by B3LYP-D4 in C-PCM water, in PySCF, 5 runs (26 atoms): 487 to 1,004 s each on 16 vCPUs (AMD EPYC, Intel Xeon).", "search by a learned potential (OrbMol-v2) plus a model of solvation, 6 runs (11 to 26 atoms): 124 to 1,131 s each on 16 vCPUs (AMD EPYC, Intel Xeon).", "vibrations by B3LYP-D4 in C-PCM water, in PySCF, 7 runs (26 atoms): 761 to 1,253 s each on 32 vCPUs (AMD EPYC, Intel Xeon).", "def2-TZVPD single points in PySCF, in four functionals in SMD water, and in ωB97M-V also in C-PCM and a vacuum, 12 runs (26 atoms): 590 to 1,137 s each on 8 vCPUs (AMD EPYC, Intel Xeon).", "relaxation of the lowest candidates by B3LYP-D4 in C-PCM water, in PySCF (15 atoms): 397 s on 8 vCPUs (AMD EPYC).", "vibrations by B3LYP-D4 in C-PCM water, in PySCF (15 atoms): 376 s on 16 vCPUs (Intel Xeon).", "relaxation of the lowest candidates by B3LYP-D4 in C-PCM water, in PySCF, 4 runs (2 to 11 atoms): 16 to 324 s each on 4 vCPUs (AMD EPYC).", "vibrations by B3LYP-D4 in C-PCM water, in PySCF, 4 runs (2 to 11 atoms): 7 to 170 s each on 4 vCPUs (AMD EPYC).", "search by a learned potential (OrbMol-v2) plus a model of solvation, 3 runs (2 to 9 atoms): 9 to 228 s each on 4 vCPUs (AMD EPYC).", "def2-TZVPD single points in PySCF, in four functionals in SMD water, and in ωB97M-V also in C-PCM and a vacuum, 5 runs (2 to 15 atoms): 9 to 640 s each on 4 vCPUs (AMD EPYC)."]}